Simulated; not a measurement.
{"formula": "Nb3AuC2", "space_group": "P6_3/mmc", "property": "plasma frequency and Fermi velocity", "method": {"name": "r²SCAN", "program": "The DFT code and BoltzTraP2 26.3.1", "known_error": "In our tests on 28 metals, its plasma frequencies missed the measured ones by 13% in the median and were mostly too high, most of all in the magnets Fe and FeSn, at 1.7 and 2.6 times the measured."}, "notes": ["BoltzTraP2 interpolated the bands from 4704 irreducible k-points. The sums over the Fermi surface are at 300 K, without spin–orbit coupling. The plasma frequency is Drude's, unscreened. All electrons are taken to have one mean free path λ, which isn't calculated. Correlations that make electrons heavier are left out."], "values": {"plasma_frequency_eV": 3.67, "rms_fermi_velocity_1e5_m_per_s": 4.18, "resistivity_times_mean_free_path_1e-16_ohm_m2": 16.0, "lowest_plasma_frequency_eV": 3.54, "highest_plasma_frequency_eV": 3.73, "resistivity_times_mean_free_path_along_best_axis_1e-16_ohm_m2": 15.3, "resistivity_times_mean_free_path_along_worst_axis_1e-16_ohm_m2": 17.5}, "structure": {"cell": {"a": 3.212, "c": 18.593}, "sites": [["Nb", "2a", 0, 0, 0], ["Nb", "4f", "1/3", "2/3", 0.1296], ["Au", "2b", 0, 0, 0.25], ["C", "4f", "1/3", "2/3", 0.5724]], "relaxed_in": "r²SCAN", "starting_structure": "a calculated one from the Open Quantum Materials Database"}, "ground_state": {"method": "r²SCAN", "program": "dft", "energy_above_hull_meV_per_atom": 43, "magnetic_order": "none"}, "notes_on_the_results": {"notes": ["The plasma frequency is 3.73 eV in the ab plane and 3.54 along c, with a root mean square of 3.67. On their own k-mesh, these sums have 0.41 states per eV and atom at the Fermi level.", "The resistivity times λ is 15.3 × 10⁻¹⁶ Ω m² in the ab plane and 17.5 along c, with a harmonic mean of 16.0."]}, "run_times": {"this_property": ["r²SCAN single point with band energies (12 atoms, 432 k-points, bands at 54 k-points): 19 s on 4 vCPUs (AMD EPYC).", "r²SCAN single point with band energies, 14 runs (12 atoms, 432 k-points): from 8 s (bands at 132 k-points) to 27 s (bands at 1,176 k-points) on 16 vCPUs (AMD EPYC), summing to 4.2 min.", "BoltzTraP2, band interpolation and Boltzmann transport, 5 runs (12 atoms, 6 bands): from 5 s (132 irreducible k-points) to 35 s (1,800 irreducible k-points) on 4 vCPUs (AMD EPYC), summing to 60 s.", "BoltzTraP2, band interpolation and Boltzmann transport (12 atoms, 6 bands, 4,704 irreducible k-points): 2.3 min on 32 vCPUs (Intel Xeon).", "Together these used 2.4 vCPU-hours."]}}